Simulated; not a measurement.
{"formula": "Sc2VO5", "space_group": "P1", "property": "vacancy", "of": {"defect": "O vacancy", "charge": 0}, "method": {"name": "r²SCAN+U (U = 1 eV on V) supercell, relaxed in a fixed cell", "program": "dft"}, "notes": ["Those differ slightly, which adds to the error of any difference between the runs, and can by itself fail a check.", "Only the neutral defect was calculated, though in a crystal with a gap a charged one may cost less.", "An element's sites are numbered in the order in which the structure lists them.", "The remaining notes are on the crystal's structure and ground state.", "In our tests on oxides, the gap in r²SCAN with a U missed measured ones by 0.5 eV on average, and was about as often too wide as too narrow.", "r²SCAN+U can choose the wrong magnetic order, or give one to a crystal that really has none.", "With a U, an order of the d orbitals can distort a crystal far more than it really does."], "caution": "The crystal's structure or ground state is in some doubt; see the notes after the results.", "values": {"formation_energy_with_its_atom_put_in_its_element_eV": null, "element_as": null, "change_of_net_moment_muB": null}, "structure": {"cell": {"a": 7.755, "b": 7.801, "c": 9.103, "alpha": 64.82, "beta": 64.91, "gamma": 89.68}, "sites": [["Sc", "1a", 0, 0, 0], ["Sc", "1a", 0.012, 0.459, 0.7278], ["Sc", "1a", 0.1301, 0.8653, 0.3584], ["Sc", "1a", 0.1645, 0.348, 0.0364], ["Sc", "1a", 0.2712, 0.8099, 0.7327], ["Sc", "1a", 0.533, 0.7657, 0.3672], ["Sc", "1a", 0.6125, 0.5851, 0.7414], ["Sc", "1a", 0.7601, 0.0949, 0.3996], ["Sc", "1a", 0.8057, 0.6139, 0.0305], ["Sc", "1a", 0.8579, 0.5005, 0.3989], ["V", "1a", 0.3161, 0.3087, 0.3806], ["V", "1a", 0.3821, 0.7637, 0.0466], ["V", "1a", 0.4378, 0.2318, 0.7135], ["V", "1a", 0.5849, 0.1793, 0.0474], ["V", "1a", 0.8561, 0.0374, 0.7101], ["O", "1a", 0.0087, 0.8951, 0.824], ["O", "1a", 0.0159, 0.0565, 0.199], ["O", "1a", 0.0625, 0.558, 0.8834], ["O", "1a", 0.0831, 0.3157, 0.5189], ["O", "1a", 0.1423, 0.6854, 0.2274], ["O", "1a", 0.1741, 0.2764, 0.8262], ["O", "1a", 0.2437, 0.7298, 0.534], ["O", "1a", 0.3081, 0.9541, 0.881], ["O", "1a", 0.3111, 0.2129, 0.2433], ["O", "1a", 0.3529, 0.6075, 0.9338], ["O", "1a", 0.4089, 0.1641, 0.5195], ["O", "1a", 0.4305, 0.917, 0.1567], ["O", "1a", 0.4602, 0.2879, 0.9019], ["O", "1a", 0.4668, 0.5371, 0.2425], ["O", "1a", 0.5641, 0.506, 0.5523], ["O", "1a", 0.5644, 0.8323, 0.564], ["O", "1a", 0.6559, 0.0771, 0.2235], ["O", "1a", 0.6558, 0.8138, 0.891], ["O", "1a", 0.7035, 0.1928, 0.6043], ["O", "1a", 0.7246, 0.4486, 0.9295], ["O", "1a", 0.8028, 0.7364, 0.1971], ["O", "1a", 0.8209, 0.1571, 0.8713], ["O", "1a", 0.8911, 0.3812, 0.2294], ["O", "1a", 0.8956, 0.6162, 0.5563], ["O", "1a", 0.9415, 0.9781, 0.5313]], "relaxed_in": "r²SCAN+U (U = 1 eV on V)", "starting_structure": "a measured one from the Crystallography Open Database"}, "ground_state": {"method": "r²SCAN+U", "program": "dft", "energy_above_hull_meV_per_atom": 0, "magnetic_order": "ferromagnetic", "kind_of_order_is_decided_in_this_method": false}, "notes_on_the_results": {"notes": ["Its energy isn't settled. It changes the moments of atoms over 5.0 Å away by up to 0.7 μB, so the supercell has left the crystal's magnetic state. It changes how the orbitals are filled over 5.0 Å away, so the supercell has left the crystal's state. In a supercell of 160 atoms that repeats every 9.1 Å, the calculation gave 2.74 eV for the vacancy on O3, against O₂'s fitted energy. Relaxed again without the vacancy, the supercell stays 0.06 eV above the undistorted crystal, so the vacancy is set against the undistorted one, with only 0.05 eV taken off for that. The cell's net moment changed by +2.00 μB. A lone vacancy's energy in this crystal may be very different, so nothing here counts as a value. A learned potential (PET-OMat) gave DFT its first guess.", "The remaining notes are on the crystal's structure and ground state.", "The crystal's relaxation began in space group I-4 with 40 atoms in the primitive cell, and didn't keep that symmetry.", "The magnetic order is undecided, since an order that lay near or below parallel spins in rougher runs has no final run on this structure."]}, "run_times": {"this_property": ["Choice of a supercell: 1 s on 16 vCPUs (Intel Xeon).", "The learned potential PET-OMat, relaxations of a supercell with a vacancy (159 atoms, 50 defect positions): 10 min on 16 vCPUs (Intel Xeon).", "r²SCAN+U relaxation in a fixed cell, 28 runs (6 k-points, spin-polarised): from 13 min (159 atoms, 9 steps) to 59 min (159 atoms, 28 steps) on 16 vCPUs (AMD EPYC), summing to 10 h.", "r²SCAN+U single point, 4 runs (spin-polarised): from 3.2 min (160 atoms, 6 k-points) to 14 min (160 atoms, 24 k-points) on 16 vCPUs (AMD EPYC), summing to 40 min.", "r²SCAN+U single point (160 atoms, 24 k-points, spin-polarised): 13 min on 32 vCPUs (AMD EPYC).", "r²SCAN+U relaxation in a fixed cell (159 atoms, 6 k-points, spin-polarised, 12 steps): 2.8 h on 16 vCPUs (AMD EPYC).", "Together these used 232 vCPU-hours.", "Its runs, timed or not, include those on the perfect crystal, but not any shared ones behind its element's energy."]}}